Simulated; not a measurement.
{"formula": "BaSrMgSn", "space_group": "F-43m", "property": "Mössbauer parameters", "of": {"nucleus": "119Sn"}, "method": {"name": "r²SCAN", "program": "dft", "known_error": "In our tests its isomer shifts missed 27 measured ones by 0.12 mm/s on average, and its splittings were typically a quarter off, and too large for tin(II)."}, "notes": ["The parameters are for atoms at rest. Velocities are for the γ ray of 23.87 keV.", "The isomer shift is against CaSnO₃ or SnO₂, from the density at the nucleus by a straight line that is fitted to the measured shifts of 27 sites. How well it ranks similar crystals hasn't been tested.", "The values leave out spin–orbit coupling."], "structure": {"cell": {"a": 8.346}, "sites": [["Ba", "4a", 0, 0, 0], ["Sr", "4b", 0.5, 0.5, 0.5], ["Mg", "4c", 0.25, 0.25, 0.25], ["Sn", "4d", 0.75, 0.75, 0.75]], "relaxed_in": "r²SCAN", "starting_structure": "a calculated one from the Alexandria database"}, "values": {"sites": {"Sn": {"isomer_shift_mm_per_s": 2.07, "quadrupole_splitting_mm_per_s": 0}}}, "ground_state": {"method": "r²SCAN", "program": "dft", "energy_above_hull_meV_per_atom": 147, "magnetic_order": "none"}, "notes_on_the_results": {"notes": ["By Löwdin's projections, Sn's valence shell holds 1.44 s and 3.23 p electrons. These counts move charge from anions to cations, so they compare only between sites with like neighbours, and to about 0.03 electron. In a few test crystals an s electron was worth about +3.6 mm/s of shift, and a p electron −0.4."]}, "run_times": {"this_property": ["r²SCAN single point with electric field gradients, 2 runs (4 atoms): 7 s (14×14×14 k-mesh) and 24 s (19×19×19 k-mesh) on 4 vCPUs (AMD EPYC).", "r²SCAN single point (4 atoms, 11×11×11 k-mesh): 12 s on 4 vCPUs (AMD EPYC).", "Together these used 2.9 vCPU-minutes."]}}